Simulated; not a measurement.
{"title": "an adsorbed RuO₃ taking F from the terrace, and leaving as RuO₃F, on Ru(10-10) with 4 F on the cell's terrace", "sort": "a metal adatom's uptake of a ligand, and its desorption", "process": "chemical etching, by neutral molecules or atoms in a vacuum, with no ions, light or solvent", "equation": "*RuO₃ + *F → RuO₃F(g)", "notation": "A star marks an atom or group that is bound to the metal, and (g) one molecule in the gas. The adatom is written with every ligand that touches it, whether or not that also touches the terrace.", "surface": "Ru(10-10), with one Ru adatom as *RuO₃, and 4 further F on the terrace in each cell (4.4 per nm²). A learned potential relaxed 240 arrangements, and DFT 3 of the lowest that have just those ligands on the adatom, a further F near it and a whole terrace. The lowest that kept those ligands and the terrace in DFT began the search for paths. But the energies count from a form that r²SCAN+rVV10 puts about 0.08 eV lower. It came from a later check, which compared the minima that DFT had already met with any new ones that a learned potential proposed and DFT relaxed, with the further F at any distance. Another may be lower still.", "series": [{"series": "A metal's adatom takes a ligand from the terrace and desorbs (the element that it takes: F; the atoms of that element that it already has: 0; its other ligands, which are O atoms: 3; the atoms of that element on the cell's terrace: 4)", "what_changes": "the metal and its face", "here": "Ru on Ru(10-10)"}, {"series": "A metal's adatom takes a ligand from the terrace and desorbs (the metal and its face: Ru on Ru(10-10); the atoms of that element that it already has: 0; its other ligands, which are O atoms: 3; the atoms of that element on the cell's terrace: 4)", "what_changes": "the element that it takes", "here": "F"}, {"series": "A metal's adatom takes a ligand from the terrace and desorbs (the metal and its face: Ru on Ru(10-10); the element that it takes: F; the atoms of that element that it already has: 0; the atoms of that element on the cell's terrace: 4)", "what_changes": "its other ligands, which are O atoms", "here": 3}, {"series": "A metal's adatom takes a ligand from the terrace and desorbs (the metal and its face: Ru on Ru(10-10); the element that it takes: F; the atoms of that element that it already has: 0; its other ligands, which are O atoms: 3)", "what_changes": "the atoms of that element on the cell's terrace", "here": 4}], "method": {"slab": "The slab was cut from the bulk crystal, with 8 atomic layers. The lowest 4 are held at the bulk's places. For this record DFT relaxed all but the 32 held atoms of the slab's 72 (Ru₆₅O₃F₄), in a periodic cell of 10.79 by 10.07 Å at 122° (0.92 nm²) that is 22.5 Å high.", "dft": "Plane-wave PAW DFT, with a cutoff of 570 eV (around which the plane waves fade out), a 3×3 mesh of k-points centred on Γ, Gaussian smearing of 0.2 eV and a dipole correction. Each gas is one molecule in a box, at the same cutoff. Structures were converged on r²SCAN+rVV10's own forces, to 0.03 eV/Å unless a doubt says otherwise, by our optimiser, in which a learned potential only chooses the next point. Each energy is then a single point with a search for lower electronic states, magnetic ones included.", "search": "Paths were searched with the potential PET-MAD (PET-MAD-S 1.6, learned from r²SCAN without spin), with D3(BJ) added. From 2 choices of reacting atoms it relaxed 378 poses with the bonds half made, tried to climb from 3 of them to saddles, and drove the bonds from 40 other starts, and found 28 paths, repeats included. The choices were of these sorts: with F pulled along the terrace; with F pulled off the terrace. 3 of the lowest paths were then tried in DFT. Each saddle has a negative curvature in DFT, and was followed down on both sides. A lower path, or another reaction altogether, may exist. Beside those counts, a second search from 42 new starts, with another learned potential, offered DFT one further path. DFT's choice at that stage came from it. The path from those searches leaves out a move of over 1 Å on the terrace. So a learned potential tried 268 hops, turns and uptakes, in search of a whole route, with any minima that the terrace's symmetry or an exchange of like atoms relates taken as one. DFT sized 1 route, by a few steps of relaxation at new minima, and across the proposed modes of new saddles. The record gives the best that DFT then followed, with each saddle converged and followed down on both sides. Not every saddle's vibrations were calculated, and at those without, only a few directions were tested for a second negative curvature.", "zero_point_terms": "They are harmonic, from the vibrations of 10 atoms at and around the reacting bonds, with all the others held.", "warnings": "The optimiser's points go through the program's interface for dynamics, which can warn of a trajectory's energy whenever the search jumps to an unrelated structure. A real change of electronic state at a given structure shows against its single point, and is then listed as a doubt."}, "known_errors": ["This sort of step hasn't been checked against measurements. In a related check of 14 measured bonds of H, O, Cl and I atoms to metals, r²SCAN+rVV10 overbound by a mean 12% (28% in the four with a halogen), where RPBE erred by 5%.", "In 25 such steps whose site and path were searched again, from other seeds and harder, the barrier moved by a mean 0.09 eV (16%). It fell by 0.1 to 0.2 eV in four, and rose by 0.1 to 0.5 eV in six. ", "Energies are electronic ones, extrapolated to no smearing, with no zero-point, thermal or entropy terms and no spin–orbit coupling. They hold for this slab and coverage, and the slab's size wasn't varied for this case.", "The adatom stands for one that a step edge, an ion or earlier etching has supplied, and the cost of making it isn't included. Real metals often etch through a thicker reacted layer, or as dimers and trimers, which weren't calculated."], "doubts": ["The leaving molecule has an open shell, for which semilocal DFT without spin–orbit coupling is less sure. That bears only on the energies to the gas.", "Some of these results are doubtful; see the notes after them."], "reacting_bonds": {"mechanism_searched": "The adatom binds one more F, which may also stay bound to the terrace. The path ends at the adsorbed RuO₃F, if that has a minimum, and the desorption is then given only as an energy.", "bonds_to_form": ["Ru65–F69"], "bonds_free_to_break_or_stay": ["Ru61–F69"]}, "outcome": "Two saddles were found on the path. The step's largest rise is from the path's end to the products apart. The barrier's saddle is that of the approach across the terrace, with the new bond's atoms still 4.0 Å apart. The new bond forms over another saddle than the barrier's, which r²SCAN+rVV10 puts at +0.10 eV from the surface before the step. At the path's end the new ligand is on 1 terrace atom.", "values": [{"quantity": "barrier", "definition": "The energy of saddle 1 less that of the surface before the step. It's the path's largest rise from a minimum to a later saddle.", "eV": {"r²SCAN+rVV10": 0.15, "rev-vdW-DF2": 0.09, "RPBE": 0.01}, "agreement": "The slab's 2 methods with dispersion span 0.06 eV, or 40% of r²SCAN+rVV10's value.", "zero_point_term_to_add_eV": {"r²SCAN+rVV10": -0.01}}, {"quantity": "reverse barrier", "definition": "The energy of saddle 1 less that of the path's end. It's the largest such rise on the way back from the path's end, from a minimum that has the new bond, and before any clearly lower one that lacks it.", "eV": {"r²SCAN+rVV10": 0.35, "rev-vdW-DF2": 0.25, "RPBE": 0.11}, "agreement": "The slab's 2 methods with dispersion span 0.10 eV, or 29% of r²SCAN+rVV10's value.", "zero_point_term_to_add_eV": {"r²SCAN+rVV10": -0.02}}, {"quantity": "largest rise", "definition": "Each method's own largest rise from one state to a later one, between the reactants and the products, among the states that it calculated. In r²SCAN+rVV10 it's from the path's end to the products apart.", "eV": {"r²SCAN+rVV10": 7.09, "rev-vdW-DF2": 6.42, "RPBE": 4.38}, "agreement": "The slab's 2 methods with dispersion span 0.67 eV, or 9% of r²SCAN+rVV10's value.", "zero_point_term_to_add_eV": {"r²SCAN+rVV10": -0.02}}, {"quantity": "reaction energy", "definition": "The energy of the products apart less that of the surface before the step. It's negative where the step releases energy. The surface after is the lowest of 3 relaxed forms.", "eV": {"r²SCAN+rVV10": 6.89, "rev-vdW-DF2": 6.26, "RPBE": 4.27}, "agreement": "The slab's 2 methods with dispersion agree on the sign, and span 0.63 eV, or 9% of r²SCAN+rVV10's value. RPBE, without dispersion, has the same sign as r²SCAN+rVV10.", "zero_point_term_to_add_eV": {"r²SCAN+rVV10": -0.01}}, {"quantity": "reaction energy before anything leaves", "definition": "The energy of the path's end less that of the surface before the step. The path's end may not be the adsorbed product's lowest form.", "eV": {"r²SCAN+rVV10": -0.2, "rev-vdW-DF2": -0.16, "RPBE": -0.1}, "zero_point_term_to_add_eV": {"r²SCAN+rVV10": 0.01}}, {"quantity": "desorption energy of what leaves", "definition": "The energy of the products apart less that of the path's end. It includes the surface's relaxation afterwards, and no barrier to it was searched for. The path's end may not be the adsorbed product's lowest form.", "eV": {"r²SCAN+rVV10": 7.09, "rev-vdW-DF2": 6.42, "RPBE": 4.38}, "agreement": "The slab's 2 methods with dispersion agree on the sign, and span 0.67 eV, or 9% of r²SCAN+rVV10's value. RPBE, without dispersion, has the same sign as r²SCAN+rVV10.", "zero_point_term_to_add_eV": {"r²SCAN+rVV10": -0.02}}], "rate_constants": {"about": "log₁₀ of rates in s⁻¹ over one saddle at one site, by harmonic transition-state theory. Each takes its method's energies, and r²SCAN+rVV10's quantum vibrations of the atoms that the zero-point terms cover, with those under 50 cm⁻¹ raised to that. The spread is that of the methods with dispersion. It isn't the whole error, since tunnelling, other paths, anharmonic motion and the other atoms' entropy are left out. None is given where a barrier is too low for the theory, or from a molecule that the method binds by under 3kT. They haven't been checked against measurements, and aren't rates of growth or etching.", "tables": [{"of": "From the surface before the step over saddle 1. The products lie above this saddle, so the whole step can be far slower.", "rates": [{"celsius": 25, "log10_per_second": {"r²SCAN+rVV10": 10.5, "rev-vdW-DF2": 11.5, "RPBE": null}, "spread_in_decades": 1.0}, {"celsius": 250, "log10_per_second": {"r²SCAN+rVV10": 11.6, "rev-vdW-DF2": null, "RPBE": null}}, {"celsius": 600, "log10_per_second": {"r²SCAN+rVV10": 12.2, "rev-vdW-DF2": null, "RPBE": null}}]}, {"of": "Backwards from the path's end over saddle 1.", "rates": [{"celsius": 25, "log10_per_second": {"r²SCAN+rVV10": 7.6, "rev-vdW-DF2": 9.2, "RPBE": 11.6}, "spread_in_decades": 1.6}, {"celsius": 250, "log10_per_second": {"r²SCAN+rVV10": 10.1, "rev-vdW-DF2": 11.1, "RPBE": null}, "spread_in_decades": 1.0}, {"celsius": 600, "log10_per_second": {"r²SCAN+rVV10": 11.5, "rev-vdW-DF2": 12.0, "RPBE": null}, "spread_in_decades": 0.5}]}]}, "notes": ["In the surface after the step the other adsorbed F atoms are in the lowest arrangement that was relaxed for this record, so the energies to the gas include their rearranging.", "A separate search found no form of the adsorbed product that lies more than 0.05 eV below the path's end in r²SCAN+rVV10.", "In rev-vdW-DF2 the atoms' moments differ much from r²SCAN+rVV10's in the surface before the step, the surface after the step, saddle 1, saddle 2 and the path's end.", "In RPBE the atoms' moments differ much from r²SCAN+rVV10's in the surface before the step, the surface after the step, saddle 1, saddle 2 and the path's end."], "states": {"about": "All of these are r²SCAN+rVV10's, unless a key names another method. An atom's number is its place in the cell, and a bonded neighbour is any atom within about 1.3 times the sum of the covalent radii, which at a saddle can be a mere contact. Energies count from the surface before the step, with any arriving gas far away. An imaginary wavenumber is from DFT's curvature along a direction that the optimiser's model gave, so its size is a lower limit. Atoms' moments are Hirshfeld's. Where a molecule has no bound empty level, its LUMO is a state of its box. A d band's centre is taken from 10 eV below the Fermi level to 5 eV above. The dipole is the whole cell's, and is positive where its positive end is on top.", "in_order": [{"state": "the surface before the step", "is": "a minimum", "energy_eV": 0.0, "lengths_Å": {"Ru65–F69": 4.47, "Ru61–F69": 2.04}, "bonded_neighbours_Å": {"Ru61": "F69 2.04, 8 Ru at 2.57 to 2.80", "Ru65": "O66 2.02, O68 2.06, O67 2.20, Ru62 2.49, Ru63 2.54, Ru55 2.54, Ru49 2.54", "F69": "Ru61 2.04, Ru59 2.11"}, "bader_charges_e": {"Ru61": 0.28, "Ru65": 0.78, "F69": -0.63}, "moments_muB": {"cell": 0.39, "Ru61": -0.65, "Ru65": 0.26, "F69": -0.02}, "work_function_eV": 5.99, "d_band_centres_from_the_fermi_level_eV": {"Ru61": -1.79, "Ru65": -1.57}, "cell's_moment_by_method_muB": {"r²SCAN+rVV10": 0.4, "rev-vdW-DF2": 0.0, "RPBE": 0.0}, "dipole_e_Å": -0.56}, {"state": "the path's start", "is": "a minimum", "energy_eV": 0.0, "lengths_Å": {"Ru65–F69": 4.47, "Ru61–F69": 2.04}}, {"state": "saddle 1", "is": "a saddle", "energy_eV": 0.15, "lengths_Å": {"Ru65–F69": 3.99, "Ru61–F69": 1.92}, "angles_deg": {"Ru61–F69–Ru65": 68}, "imaginary_wavenumber_per_cm": 105, "bonded_neighbours_Å": {"Ru61": "F69 1.92, 8 Ru at 2.58 to 2.73", "Ru65": "O66 2.01, O68 2.06, O67 2.20, Ru62 2.49, Ru63 2.54, Ru49 2.54, Ru55 2.54", "F69": "Ru61 1.92"}, "bader_charges_e": {"Ru61": 0.36, "Ru65": 0.81, "F69": -0.61}, "moments_muB": {"cell": 0.42, "Ru61": -0.48, "Ru65": -0.35, "F69": -0.04}, "work_function_eV": 6.14, "dipole_e_Å": -0.64, "other_bonds_since_the_reactants": "Ru59–F69 parted"}, {"state": "intermediate 1", "is": "a minimum", "energy_eV": 0.09, "lengths_Å": {"Ru65–F69": 3.18, "Ru61–F69": 1.9}, "other_bonds_since_the_reactants": "Ru59–F69 parted"}, {"state": "saddle 2", "is": "a saddle", "energy_eV": 0.1, "lengths_Å": {"Ru65–F69": 2.82, "Ru61–F69": 1.94}, "angles_deg": {"Ru61–F69–Ru65": 100}, "imaginary_wavenumber_per_cm": 63, "bonded_neighbours_Å": {"Ru61": "F69 1.94, 8 Ru at 2.57 to 2.78", "Ru65": "O66 2.03, O68 2.07, O67 2.15, Ru62 2.49, Ru55 2.55, Ru49 2.57, Ru63 2.58", "F69": "Ru61 1.94"}, "bader_charges_e": {"Ru61": 0.34, "Ru65": 0.91, "F69": -0.63}, "moments_muB": {"cell": 1.34, "Ru61": -0.14, "Ru65": 0.76, "F69": 0.01}, "work_function_eV": 6.1, "dipole_e_Å": -0.62, "other_bonds_since_the_reactants": "Ru59–F69 parted"}, {"state": "the path's end", "is": "a minimum", "energy_eV": -0.2, "lengths_Å": {"Ru65–F69": 2.09, "Ru61–F69": 2.21}, "bonded_neighbours_Å": {"Ru61": "F69 2.21, 8 Ru at 2.61 to 2.78", "Ru65": "O67 2.01, O68 2.05, O66 2.08, F69 2.09, Ru62 2.52, Ru55 2.55, Ru63 2.61, Ru49 2.63", "F69": "Ru65 2.09, Ru61 2.21"}, "bader_charges_e": {"Ru61": 0.2, "Ru65": 1.06, "F69": -0.66}, "moments_muB": {"cell": 0.16, "Ru61": -0.48, "Ru65": 0.03, "F69": -0.01}, "work_function_eV": 6.02, "dipole_e_Å": -0.58, "other_bonds_since_the_reactants": "Ru59–F69 parted"}, {"state": "the surface after the step", "is": "a minimum", "bonded_neighbours_Å": {"Ru61": "F70 2.10, 8 Ru at 2.61 to 2.79"}, "bader_charges_e": {"Ru61": 0.23}, "moments_muB": {"cell": 0.0, "Ru61": -0.67}, "work_function_eV": 5.77, "cell's_moment_by_method_muB": {"r²SCAN+rVV10": 0.0, "rev-vdW-DF2": 0.0, "RPBE": 0.0}, "dipole_e_Å": -0.44}, {"state": "the leaving gas", "is": "a molecule of RuO₃F", "lengths_Å": {"Ru65–F69": 1.84}, "bonded_neighbours_Å": {"Ru65": "O67 1.68, O68 1.68, O66 1.71, F69 1.84", "F69": "Ru65 1.84"}, "bader_charges_e": {"Ru65": 2.31, "F69": -0.52}, "moments_muB": {"molecule": 1.0, "Ru65": 0.48, "O66": 0.42}, "homo_lumo_gap_eV": {"r²SCAN+rVV10": 0.75}}]}, "structures": {"about": "Positions in Å of the reacting groups and the atoms that hold them, with the vacuum along +z. The minima and saddles are r²SCAN+rVV10's. The slab is periodic in its plane, so two bonded atoms may be printed a cell apart.", "the path's start": "Ru49 4.03 5.31 12.94; Ru55 1.35 5.33 12.96; Ru57 5.42 7.36 13.86; Ru59 -2.76 7.46 13.84; Ru60 0.01 3.28 13.82; Ru61 0.04 7.44 13.77; Ru62 2.73 3.18 13.81; Ru63 2.63 7.46 13.77; Ru64 5.34 3.25 13.90; Ru65 2.70 5.30 15.11; O66 3.89 6.94 15.20; O67 4.01 3.55 15.29; O68 1.38 3.73 15.23; F69 -1.26 7.36 15.33", "saddle 1": "Ru49 4.04 5.31 12.95; Ru55 1.35 5.35 12.97; Ru57 5.38 7.38 13.87; Ru59 -2.72 7.44 13.75; Ru60 0.00 3.29 13.83; Ru61 -0.02 7.45 13.79; Ru62 2.74 3.18 13.81; Ru63 2.67 7.45 13.77; Ru64 5.33 3.24 13.90; Ru65 2.71 5.30 15.11; O66 3.87 6.93 15.25; O67 4.00 3.53 15.30; O68 1.37 3.73 15.22; F69 -0.70 7.33 15.57", "saddle 2": "Ru49 4.04 5.30 12.95; Ru55 1.36 5.33 12.95; Ru57 5.44 7.37 13.87; Ru59 -2.75 7.44 13.72; Ru60 0.00 3.31 13.83; Ru61 0.03 7.46 13.78; Ru62 2.74 3.18 13.82; Ru63 2.68 7.47 13.75; Ru64 5.33 3.24 13.90; Ru65 2.69 5.30 15.13; O66 3.88 6.94 15.22; O67 4.00 3.61 15.30; O68 1.37 3.71 15.23; F69 0.35 6.81 15.58", "the path's end": "Ru49 4.03 5.30 12.94; Ru55 1.37 5.31 12.92; Ru57 5.46 7.37 13.87; Ru59 -2.73 7.45 13.73; Ru60 -0.02 3.31 13.83; Ru61 0.04 7.40 13.76; Ru62 2.74 3.17 13.81; Ru63 2.69 7.48 13.74; Ru64 5.32 3.27 13.88; Ru65 2.61 5.30 15.16; O66 3.88 6.94 15.19; O67 3.97 3.82 15.29; O68 1.36 3.67 15.22; F69 1.02 6.59 15.56"}, "notes_on_the_results": {"doubts": ["In r²SCAN+rVV10 this slab is slightly lower with weak magnetic moments, which are probably an artefact of the functional.", "At saddle 1 none of the step's own bonds is clearly forming or breaking: each is either well beyond a bond's length or little changed by the unstable mode, in which F69 moves most. So it's either a very loose saddle or that of another motion on the way, such as a group's turning. Values that rest on it are this path's, and a better path may lie lower.", "The program warned of the electronic state or energy of intermediate 1 (changed order, unconfirmed state).", "The program warned of the electronic state or energy of saddle 2 (unconfirmed state).", "The program warned of the electronic state or energy of the path's end (unconfirmed state)."]}, "run_times": ["search for an adatom's site with the learned potential PET-MAD and D3(BJ), 2 runs (72 atoms): 751 to 954 s each on 16 vCPUs (AMD EPYC).", "r²SCAN+rVV10 relaxation, with the learned potential PET-MAD choosing the steps, 16 runs (67 to 72 atoms): 331 to 4,884 s each on 16 vCPUs (AMD EPYC, AMD EPYC 9755, Intel Xeon, Intel Xeon 6975P-C, Intel Xeon Platinum 8488C).", "r²SCAN+rVV10 single point, with a search for lower electronic states, 22 runs (67 to 72 atoms): 3,052 to 6,745 s each on 16 vCPUs (AMD EPYC 9755, Intel Xeon, Intel Xeon 6975P-C, Intel Xeon Platinum 8488C).", "r²SCAN+rVV10 relaxations of a molecule in the DFT code, from several shapes and spins (5 atoms): 1,970 s on 8 vCPUs (Intel Xeon).", "starts for a second search with the learned potential PET-MAD and D3(BJ), 2 runs (72 atoms): 370 to 379 s each on 8 vCPUs (Intel Xeon).", "searches for saddles and their ends with a learned potential, and not DFT, 7 runs (72 atoms): 14 to 144 s each on one shared H100.", "single points on a second search's paths with the learned potential PET-MAD and D3(BJ), 2 runs (72 atoms): 292 to 311 s each on 4 vCPUs (Intel Xeon).", "search for the step's paths with the learned potential PET-MAD and D3(BJ), 2 runs (72 atoms): 998 to 1,405 s each on 16 vCPUs (AMD EPYC, Intel Xeon).", "r²SCAN+rVV10 search for saddles and their ends in the DFT code, with the learned potential PET-MAD choosing the steps, 2 runs (72 atoms): 7,274 to 10,556 s each on 16 vCPUs (AMD EPYC, Intel Xeon).", "relaxations with the learned potential PET-MAD and D3(BJ) (67 atoms): 425 s on 8 vCPUs (Intel Xeon).", "r²SCAN+rVV10 relaxation of a molecule in the DFT code, with the learned potential PET-MAD choosing the steps, 2 runs (5 atoms): 151 to 345 s each on 8 vCPUs (AMD EPYC, AMD EPYC 9755).", "r²SCAN+rVV10 single point of a molecule in the DFT code, with a search for lower electronic states, 2 runs (5 atoms): 57 to 90 s each on 8 vCPUs (AMD EPYC, AMD EPYC 9755).", "rev-vdW-DF2 single point of a molecule in the DFT code, with a search for lower electronic states (5 atoms): 41 s on 8 vCPUs (AMD EPYC 9755).", "RPBE single point of a molecule in the DFT code, with a search for lower electronic states (5 atoms): 29 s on 8 vCPUs (AMD EPYC 9755).", "rev-vdW-DF2 single point, with a search for lower electronic states, 2 runs (72 atoms): 393 to 748 s each on 16 vCPUs (AMD EPYC 9755, Intel Xeon 6975P-C).", "RPBE single point, with a search for lower electronic states, 2 runs (72 atoms): 838 to 888 s each on 16 vCPUs (AMD EPYC 9755).", "rev-vdW-DF2 single points on 3 structures in the DFT code, with a search for lower electronic states (72 atoms): 1,392 s on 16 vCPUs (Intel Xeon 6975P-C).", "RPBE single points on 3 structures in the DFT code, with a search for lower electronic states (72 atoms): 946 s on 16 vCPUs (AMD EPYC).", "r²SCAN+rVV10 force constants by finite differences in the DFT code, 7 runs (67 to 72 atoms): 2,803 to 13,037 s each on 16 vCPUs (AMD EPYC, AMD EPYC 9755, Intel Xeon, Intel Xeon 6975P-C).", "r²SCAN+rVV10 force constants by finite differences in the DFT code (5 atoms): 355 s on 8 vCPUs (AMD EPYC 9755).", "relaxations with a learned potential, and not DFT (72 atoms): 1 s on one shared H100.", "r²SCAN+rVV10 rough relaxation of a proposed saddle across its mode in the DFT code, with the learned potential PET-MAD choosing the steps, 2 runs (72 atoms): 1,386 to 1,696 s each on 16 vCPUs (AMD EPYC 9755).", "r²SCAN+rVV10 rough relaxation of a proposed minimum in the DFT code, with the learned potential PET-MAD choosing the steps (72 atoms): 1,440 s on 16 vCPUs (AMD EPYC 9755).", "rev-vdW-DF2 single points on 4 structures in the DFT code, with a search for lower electronic states (72 atoms): 1,813 s on 16 vCPUs (Intel Xeon 6975P-C).", "RPBE single points on 4 structures in the DFT code, with a search for lower electronic states (72 atoms): 2,802 s on 16 vCPUs (AMD EPYC 9755)."]}